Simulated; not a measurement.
{"property": "charge levels of a point defect", "host": "zinc-blende GaAs", "formula": "GaAs", "space_group": "F-43m", "defect": "an interstitial Li", "symbol": "Li_i", "method": "The defects' values and the gaps are calculated by DFT, and not measured. The main ones are the hybrid HSE06's, with r²SCAN's beside them where those were obtained. The program is the DFT code, a plane-wave PAW code, at 420 eV, with one mean-value k-point in each supercell. In every functional the cell is held at r²SCAN's lattice, and the host's sites and the distances between them are r²SCAN's. At each charge r²SCAN relaxed many starts in the small cell (sites, bonds made or broken, spins and random moves), and the best of those in the main cell. HSE06 then relaxed the best few at the charges that might be stable, with further starts where a carrier might settle on one atom. In the main cell the lowest states' energies add r²SCAN's change from that k-point to a 2×2×2 mesh. Charged cells have Kumagai and Oba's correction (Phys. Rev. B 89, 195205), by our own code, with the static permittivity. Band edges are the perfect crystal's in the same functional, a hybrid's from a coarse mesh plus r²SCAN's change to a fine one, and they aren't shifted to the measured gap. As a check of the size, r²SCAN's lowest structures were relaxed again in the large cell. There is no spin–orbit coupling, dispersion term or vibrational energy. Each run's spin is collinear and fixed. Open shells with no net spin were tried only on dangling bonds in a covalent crystal, or where some moments had turned over by themselves. Holes on separate anions were mostly tried only with parallel spins, so their net spin is undecided.", "known_error": "Against 60 measured levels of pairs, most of them in Si and none a deep one in an oxide, this method's HSE06 missed by 0.09 eV on average and by at most 0.42, so close levels or spins may be in the wrong order, and 14 of the 60 came out metastable or at or beyond a band's edge. Against 18 measured binding energies HSE06 missed by 0.21 eV on average and by at most 0.74, nearly always binding too strongly. Other functionals' values weren't checked against measurements. Levels in wide-gap oxides and nitrides are probably less sure, since they move with the share of exact exchange. The large cell moved about 95% of r²SCAN's levels and bindings by 0.09 eV or less, though it tends to move a layered host's further. Searching 61 defects again, with three times the random moves, found a lower state in HSE06 for 5 of them, by 0.2 to 0.5 eV, and at 7 of 183 stable charges.", "definitions": "Each charge has the lowest sites, shape and spin that were found for it, so a level may join states on unlike sites. Levels are thermodynamic. Stable charges, structures and unlabelled values are HSE06's. A level at or just beyond an edge is of a localised state, and may lie inside the real gap, above all where HSE06's is too narrow. Another functional's values are for the same charges, from its own valence band, and may lie outside its own gap. They're left out where no such state was obtained in it, or its lowest isn't counted. A state isn't counted if a carrier has over 30% of its weight spread on the far half of the atoms, so shallow, hydrogen-like levels are missing, and such a donor or acceptor shows as charged across the gap. Nor is one in which the host breaks down at an extreme charge, by joining its anions with more holes than the parts bring or by further atoms leaving their sites, though most that have a milder charge's shape do count, as do most pairs with v_O at +2. Such states weren't searched in full. A state's energy is its cell's less the perfect cell's, with its electrons exchanged at the valence band's top and no reservoir for its atoms. Its nearest atoms are in Å from its middle. An atom's moment is the spin in its share of the cell, which can be a neighbour's dangling bond's. A small v is a vacancy.", "notes_with_values_in_HSE06_unless_they_name_another_method": [], "band_gap_eV": {"HSE06": 1.35, "r2SCAN": 0.96}, "stable_charges_in_HSE06": [1], "charge_transition_levels": [], "states": [{"method": "HSE06, with r²SCAN's change to the finer mesh in its energy", "charge": 1, "stable_for_fermi_levels_eV": [0.0, 1.35], "net_spin_μB": 0, "structure": "One Li lies between the sites, with 4 As at 2.49 to 2.50 Å and 6 Ga at 2.88 to 2.89 Å.", "energy_eV": {"HSE06": -205.773}, "of_which_Kumagai_Oba_correction_eV": 0.103, "nearest_atoms": ["Li 0.00 0.00 0.00", "As -1.44 -1.44 -1.44", "As -1.44 1.44 1.44", "As 1.44 1.44 -1.44", "As 1.44 -1.45 1.44", "Ga 0.00 2.88 0.00", "Ga -2.89 0.00 0.00", "Ga 0.00 0.00 -2.89", "Ga 0.00 0.00 2.89", "Ga 2.89 0.00 0.00", "Ga 0.00 -2.89 0.00"], "next_state_found": {"method": "HSE06, with r²SCAN's change to the finer mesh in its energy", "higher_by_eV": {"HSE06": 0.14}, "net_spin_μB": 0, "structure": "One Li lies between the sites, with 4 Ga at 2.59 Å and 6 As at 2.83 Å."}}], "search": {"charges_tried": [-1, 0, 1, 2, 3], "r2SCAN_relaxations_in_the_small_cell": 222, "r2SCAN_relaxations_in_the_main_cell": 12, "HSE06_relaxations": 2}, "host_crystal": {"lattice": "relaxed in r²SCAN", "primitive_cell_Å": ["2.8335 -2.8335 0.0000", "-2.8335 0.0000 -2.8333", "2.8335 2.8335 0.0000"], "atoms_Å": ["Ga 0.0000 0.0000 0.0000", "As 1.4167 -1.4167 -1.4167"], "static_permittivity_in_r2SCAN_xx_yy_zz": [13.6, 13.6, 13.6], "supercells": {"small": {"atoms": 64, "nearest_image_Å": 11.3}, "main": {"atoms": 216, "nearest_image_Å": 17.0, "matrix": [[3, 6, 3], [3, 0, 3], [3, 0, -3]], "k_point": [0.23, -0.23, -0.25]}, "large": {"atoms": 440, "nearest_image_Å": 23.7}}}, "run_times": ["search of many r²SCAN relaxations, four at a time, in the small cell, 5 runs (65 atoms): 839 to 2,097 s each on 16 vCPUs (AMD EPYC).", "r²SCAN relaxation, in the main cell: 72 s on 32 vCPUs (AMD EPYC).", "r²SCAN relaxation, in the main cell, 12 runs: 6 to 18 s each on one H100.", "HSE06 band edges, in the primitive cell (2 atoms): 15 s on 32 vCPUs (AMD EPYC).", "r²SCAN band edges, in the primitive cell, 2 runs (2 atoms): 6 to 25 s each on 32 vCPUs (AMD EPYC).", "HSE06 relaxation, in the main cell, 3 runs: 16 to 19 s each on one H100.", "r²SCAN single point, in the main cell on 2×2×2 k-points: 273 s on 32 vCPUs (AMD EPYC).", "r²SCAN single point, in the main cell on 2×2×2 k-points, 6 runs: 11 to 12 s each on one H100.", "r²SCAN single point, in the main cell, 2 runs: 5 s each on one H100.", "r²SCAN relaxation, in the large cell, 2 runs: 14 to 18 s each on one H100."]}